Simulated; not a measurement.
{"formula": "Sc6RuIr5", "space_group": "Cmmm", "property": "electric field gradients and quadrupole couplings", "method": {"name": "r²SCAN", "program": "dft", "known_error": "In our tests on 74 crystals, 83 quadrupole couplings of various elements lay typically 10% from the measured ones, and within 25% four times in five, though small ones can be far off."}, "notes": ["Spin–orbit coupling is left out, which can move the gradients at and beside Ir. In our tests it moved some heavy elements' by next to nothing, and Bi's in Bi₂Se₃ by over half."], "caution": "Some of these results are doubtful; see the notes after them.", "values": {"sites": null}, "structure": {"cell": {"a": 4.536, "b": 13.605, "c": 6.408}, "sites": [["Sc", "4k", 0, 0, 0.2476], ["Sc", "8n", 0, 0.3344, 0.2484], ["Ru", "2b", 0.5, 0, 0], ["Ir", "2c", 0.5, 0, 0.5], ["Ir", "4i", 0, 0.1667, 0], ["Ir", "4j", 0, 0.167, 0.5]], "relaxed_in": "r²SCAN", "starting_structure": "a calculated one from the Alexandria database"}, "ground_state": {"method": "r²SCAN", "program": "dft", "energy_above_hull_meV_per_atom": 0, "magnetic_order": "none"}, "notes_on_the_results": {"notes": ["The gradients are for atoms at rest. Vzz is the tensor's principal value of largest size, in 10²¹ V/m², and η its asymmetry. C_Q is the size of eQVzz/h, for ¹⁹¹Ir, which has spin 3/2 and Q = +816 mb (Stone, IAEA, INDC(NDS)-0833, 2021). A site's number counts its element's sites in the structure's order. None is given as a value, since a gradient at Ir didn't settle.", "At Ir1, Vzz = −9.99 along c and η = 0.10, so ¹⁹¹Ir has C_Q = 197 MHz and its NQR line at 98.7 MHz. A coarser mesh of k-points changes it by 8%.", "At Ir2, Vzz = +6.43 along c and η = 0.05, so ¹⁹¹Ir has C_Q = 127 MHz and its NQR line at 63.5 MHz.", "The gradient at Ir3 didn't settle, since its Vzz of about +0.28 changes by 0.47 on a coarser mesh of k-points.", "By Löwdin's projections, Ir1's d orbitals hold 8.12 electrons, and dxy + dx²−y² − (dxz + dyz)/2 − dz² is −0.02, with z along the axis of Vzz; Ir2's d orbitals hold 8.11 electrons, and dxy + dx²−y² − (dxz + dyz)/2 − dz² is +0.02, with z along the axis of Vzz. These counts move charge from anions to cations, so they compare only between sites with like neighbours, and to about 0.03 electron. A positive imbalance makes Vzz more positive, but uneven p orbitals, which aren't counted, often outweigh it.", "Vzz at other sites: Sc1 −0.24 (with η = 0.89, so of unsure sign), Sc2 +0.29, Ru −0.54. Vzz at Sc1 and Ru is unsure, since it changes much with the k-points.", "At another element's site that isn't called unsure, a coarser mesh of k-points may change the gradient by up to a quarter, or by 0.04 × 10²¹ V/m² where it is small."]}, "run_times": {"this_property": ["r²SCAN single point with electric field gradients (12 atoms, 960 k-points, 800 eV cutoff): 66 s on 16 vCPUs (AMD EPYC).", "r²SCAN single point with electric field gradients (12 atoms, 432 k-points, 800 eV cutoff): 1.8 min on 4 vCPUs (AMD EPYC).", "r²SCAN single point (12 atoms, 432 k-points): 49 s on 4 vCPUs (AMD EPYC).", "Together these used 28 vCPU-minutes."]}}